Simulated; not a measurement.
{"material": "amorphous Hf₅₀Ti₃₃W₁₇ oxide", "nominal_atomic_percent": {"Hf": 15.77, "O": 68.45, "Ti": 10.41, "W": 5.36}, "how_its_cells_were_made": "The learned potential PET-MAD-S 1.6 cooled 6 melts of about 102 atoms (starting temperature 4000 to 4400 K) at 87 to 96 K/ps, with its pressure corrected to DFT's, to 45% of their starting temperature, and then to 300 K in a few ps. VASP, in r²SCAN+rVV10 without spin, then relaxed each glass's atoms and volume at 0 K. Springs kept the hot anions from pairing. So fast a quench leaves more disorder than a real glass has, and the composition may really crystallise or unmix.", "cell": "Number 4 of 6. One cell's values scatter about the glass's.", "atoms_in_the_cell": {"Hf": 16, "O": 70, "Ti": 10, "W": 6}, "structure": {"method": "A learned potential's quench, last relaxed in r²SCAN+rVV10 by our DFT code.", "cubic_cell_side_angstrom": 10.984, "positions_angstrom": {"Hf": [[4.33, 5.85, 10.63], [5.77, 9.36, 6.3], [2.05, 7.61, 9.13], [10.55, 2.52, 8.11], [9.26, 9.77, 7.03], [5.27, 1.95, 10.27], [10.43, 4.09, 3.08], [2.11, 3.26, 5.08], [1.7, 8.42, 3.16], [3.47, 9.48, 0.55], [9.9, 6.43, 8.47], [4.14, 1.1, 6.81], [2.13, 0.68, 9.45], [6.6, 1.69, 3.87], [7.86, 3.9, 9.04], [7.35, 1.24, 7.04]], "O": [[6.4, 2.45, 8.56], [8.11, 1.49, 5.09], [0.88, 6.43, 7.93], [0.24, 1.0, 9.17], [5.87, 7.84, 7.5], [7.9, 5.76, 8.16], [5.35, 5.57, 1.61], [6.14, 3.57, 3.37], [3.31, 9.55, 2.59], [10.1, 6.29, 6.23], [0.2, 9.27, 6.81], [3.91, 0.23, 10.71], [2.76, 8.37, 7.4], [6.01, 8.52, 4.24], [3.79, 7.87, 10.4], [9.8, 8.05, 1.04], [6.83, 3.48, 10.89], [1.12, 3.73, 1.86], [7.49, 10.27, 6.14], [10.13, 2.2, 1.79], [8.73, 4.49, 1.72], [0.78, 4.86, 4.52], [9.28, 6.21, 3.59], [4.82, 2.54, 1.27], [7.08, 8.75, 10.07], [8.96, 6.11, 10.53], [4.41, 3.94, 9.71], [10.04, 4.45, 8.68], [8.77, 8.14, 8.14], [8.6, 2.8, 7.51], [5.56, 10.9, 7.66], [10.98, 8.01, 9.71], [7.92, 9.91, 2.52], [0.37, 0.1, 1.55], [3.3, 4.56, 0.96], [2.37, 4.85, 6.52], [9.13, 2.72, 10.24], [5.78, 1.71, 5.76], [1.81, 1.95, 0.12], [7.84, 1.52, 2.15], [3.45, 3.97, 3.6], [9.42, 3.41, 4.57], [3.06, 1.45, 5.02], [2.32, 0.18, 7.45], [10.65, 8.55, 3.37], [6.71, 0.65, 10.76], [3.83, 3.17, 6.69], [2.44, 6.66, 2.58], [1.09, 7.42, 5.01], [5.43, 9.04, 1.34], [2.66, 1.13, 2.52], [1.61, 3.44, 8.71], [5.28, 0.24, 3.46], [8.3, 10.91, 8.52], [6.11, 6.17, 9.92], [8.83, 8.46, 5.34], [7.48, 7.18, 2.0], [1.88, 9.92, 4.57], [1.85, 9.71, 9.99], [9.84, 0.78, 6.71], [3.71, 1.88, 8.76], [4.06, 10.2, 5.66], [1.41, 8.73, 1.16], [9.94, 0.32, 3.8], [1.88, 6.21, 10.71], [10.84, 5.84, 1.72], [0.51, 2.67, 6.32], [0.68, 2.32, 3.8], [9.41, 10.38, 0.22], [3.37, 5.82, 8.66]], "Ti": [[1.93, 9.65, 6.44], [1.76, 5.51, 1.35], [7.82, 10.37, 10.18], [1.01, 5.94, 6.09], [10.06, 1.78, 5.07], [6.97, 7.34, 8.82], [8.28, 2.87, 0.83], [9.44, 0.36, 2.15], [3.52, 10.97, 3.89], [0.02, 9.26, 0.07]], "W": [[10.04, 7.42, 4.66], [1.17, 1.78, 1.77], [3.21, 3.99, 8.25], [6.64, 8.71, 2.58], [9.12, 6.42, 1.28], [4.71, 4.03, 2.29]]}}, "density": {"method": "The volume that VASP's r²SCAN+rVV10 gave after the learned potential's quench.", "known_error": "It was 4% from the measured density (root mean square) in 45 oxide glasses and dense films.", "g_per_cm3": 6.96}, "thermal_conductivity": {"method": "Calculated by the harmonic theory of Allen and Feldman, in r²SCAN+rVV10 without spin, by our plane-wave PAW DFT code. That relaxed the cell's atoms again at its volume, to 0.003 eV/Å, and found its force constants by perturbation theory, at 500 eV and Γ. They were interpolated to 4×4×4 wavevectors, with the long-ranged forces of the Born charges. A mode's diffusivity sums its couplings to the others by the heat flux, and we gave that sum's delta function a Gaussian's standard deviation of 1.1 meV, which is four spacings of the lower half of the modes. The modes have Bose–Einstein statistics, and the structure is frozen at every temperature. Anharmonicity, the long free paths of sound waves, any electrons' heat and a film's interfaces are left out.", "known_error": "It usually reads low, and it failed its check on films. For about 55 bulk oxide glasses at room temperature, it gave a median 0.8 of the measured value, and 0.65 to 1.1 for eight in ten. About a quarter of those were measured as diffusivities, which we multiplied by our own heat capacities. For 19 oxide and nitride films the median was 0.8 too, but that range was 0.5 to 1.6, and it predicted the changes between one laboratory's films no better than assuming none. In–Zn and In–Ga–Zn oxides read 0.45 to 0.75, and no oxide of Hf or Zr could be checked. Other temperatures are nearly unchecked, and the cold values can be much lower still, as Si₃N₄'s was at 100 K.", "at_300_k_w_per_m_k": 0.722, "along_x_y_and_z_at_300_k_w_per_m_k": [0.679, 0.743, 0.745], "by_temperature_w_per_m_k": {"100 K": 0.355, "150 K": 0.486, "200 K": 0.588, "250 K": 0.664, "300 K": 0.722, "400 K": 0.798, "500 K": 0.842, "600 K": 0.87}}, "dielectric_response": {"method": "Perturbation theory in r²SCAN+rVV10 by our DFT code, on a shifted 2×2×2 mesh, with the ions' part from the harmonic modes at Γ. One soft mode can dominate that part in a cell.", "known_error": "These weren't themselves checked against measurements. In 356 oxide cells both constants were a median 2% above those of a method in VASP, whose static constant erred by about 25% against measured oxides. That one was 1.6 to 1.8 times too high for five of nine films with much La or Zr, and only 0.4 to 0.6 of the four highest measured constants, those of Nb₂O₅, SrTa₂O₆, LaLuO₃ and a bismuth borate.", "electronic_dielectric_constant": 4.43, "static_dielectric_constant": 16.5, "mean_born_charges_e": {"Hf": 5.2, "O": -2.37, "Ti": 4.85, "W": 5.73}}, "run_times": ["r²SCAN+rVV10 relaxation, perturbation theory with a field and Allen–Feldman sums in our DFT code (102 atoms): 954 s on 16 vCPUs (AMD EPYC)."]}